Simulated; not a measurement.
{"formula": "RbK3Cu2P2", "space_group": "Pm", "property": "orbital make-up of the electronic states", "method": {"name": "r²SCAN+rVV10, with Löwdin's projections of the states", "program": "our DFT code", "known_error": "In our tests on 61 crystals, our DFT code and VASP agreed within 0.05 eV on a centre and 1 point on a share nine times in ten, but another choice of orbitals often changes a share by 10 to 60% of itself, and typically moves a centre by 0.1 eV, or by 0.3 for an early metal's d and 0.7 for a metal's p."}, "notes": ["Our DFT code projects the states on free atoms' orbitals, made orthogonal by Löwdin's method, and our own script averages over energy, so counts and shares are approximate.", "A shell's centre is the mean energy of the middle 80% of its filled states, over all its element's atoms, and its marks are the means around their 10% and 90% points. Its count includes its share of the bonds, so a formally empty shell has one too.", "Energies are from the valence-band top, and states are counted down to −12 eV, or −17 for Rb 4p, K 3p and P 3p. A shell may have gaps between its marks, so its centre is a mean and needn't be a level. Weight in a distant band can pull a mark far out, and the centre too.", "The shares of the highest filled and the lowest empty state are means over any states that are degenerate with them. Those within 0.3 eV can differ, since a flatter band nearby can outweigh that state.", "These states are calculated without spin–orbit coupling, which would split Rb 4p.", "The remaining notes are on the crystal's structure and ground state.", "The gap in r²SCAN+rVV10 is typically 20 to 30% too narrow, by our tests."], "caution": "Some of these results are doubtful; see the notes after them.", "structure": {"cell": {"a": 6.032, "b": 5.714, "c": 6.351, "beta": 106.67}, "sites": [["Rb", "1a", 0, 0, 0], ["K", "1a", 0.3456, 0, 0.6722], ["K", "1b", 0.0764, 0.5, 0.3662], ["K", "1b", 0.7354, 0.5, 0.6958], ["Cu", "2c", 0.5428, 0.251, 0.1863], ["P", "1a", 0.7605, 0, 0.4259], ["P", "1b", 0.3216, 0.5, 0.9476]], "relaxed_in": "r²SCAN+rVV10", "starting_structure": "a calculated one from the Open Quantum Materials Database"}, "values": {"filled_shells": {"Rb 4p": {"electrons_per_atom": 6.0, "centre_eV": -12.16, "lower_mark_eV": -12.2, "upper_mark_eV": -12.1}, "K 3p": {"electrons_per_atom": 6.0, "centre_eV": -14.94, "lower_mark_eV": -15.2, "upper_mark_eV": -14.7}, "Cu 3d": {"electrons_per_atom": 9.8, "centre_eV": -2.15, "lower_mark_eV": -3.1, "upper_mark_eV": -1.2}, "P 3p": {"electrons_per_atom": 4.7, "centre_eV": -1.69, "lower_mark_eV": -3.6, "upper_mark_eV": -0.3}}, "shares_within_0.3_eV_of_the_valence_band_top_percent": {"P 3p": 63, "Cu 3d": 24, "the rest": 12}, "shares_within_0.3_eV_of_the_conduction_band_bottom_percent": {"P 3p": 7, "Cu 3d": 1, "the rest": 92}, "shares_of_the_highest_filled_state_percent": {"P 3p": 68, "Cu 3d": 23, "the rest": 9}, "shares_of_the_lowest_empty_state_percent": {"P 3p": 4, "the rest": 96}}, "ground_state": {"method": "r²SCAN+rVV10", "program": "our DFT code", "energy_above_hull_meV_per_atom": 3, "magnetic_order": "none"}, "notes_on_the_results": {"notes": ["The highest energy at which Rb 4p holds most of the states is −12.09 eV, and the next band begins 2.05 eV above that. The highest energy at which K 3p holds most of the states is −14.69 eV, and the next band begins 2.45 eV above that.", "The rest of the states lies in shells that aren't named, such as most elements' outer s, or in no orbital, as between the atoms. At the conduction-band bottom it is so large that the named shells are a poor description. Most metals' empty p shells aren't projected on, so their neighbours' counts and shares take in part of that weight."]}, "run_times": {"this_property": ["Our DFT code, r²SCAN+rVV10 single point with density of states (8 atoms, 100 k-points, 900-point k-mesh for the density of states): 47 s on 16 vCPUs (Intel Xeon)."]}}